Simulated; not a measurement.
{"formula": "Ca2Pt3AgGe4", "space_group": "P-4m2", "property": "plasma frequency and Fermi velocity", "method": {"name": "r²SCAN", "program": "The DFT code and BoltzTraP2 26.3.1", "known_error": "In our tests on 28 metals, its plasma frequencies missed the measured ones by 13% in the median and were mostly too high, most of all in the magnets Fe and FeSn, at 1.7 and 2.6 times the measured."}, "notes": ["BoltzTraP2 interpolated the bands from 276 irreducible k-points. The sums over the Fermi surface are at 300 K, without spin–orbit coupling. The plasma frequency is Drude's, unscreened. All electrons are taken to have one mean free path λ, which isn't calculated. Correlations that make electrons heavier are left out."], "values": {"plasma_frequency_eV": 4.71, "rms_fermi_velocity_1e5_m_per_s": 6.37, "resistivity_times_mean_free_path_1e-16_ohm_m2": 14.7, "lowest_plasma_frequency_eV": 2.74, "highest_plasma_frequency_eV": 5.44, "resistivity_times_mean_free_path_along_best_axis_1e-16_ohm_m2": 11.0, "resistivity_times_mean_free_path_along_worst_axis_1e-16_ohm_m2": 44.4}, "structure": {"cell": {"a": 4.345, "c": 10.148}, "sites": [["Ca", "2g", 0, 0.5, 0.254], ["Pt", "1a", 0, 0, 0], ["Pt", "2g", 0, 0.5, 0.6224], ["Ag", "1b", 0.5, 0.5, 0], ["Ge", "1c", 0.5, 0.5, 0.5], ["Ge", "1d", 0, 0, 0.5], ["Ge", "2g", 0, 0.5, 0.8639]], "relaxed_in": "r²SCAN", "starting_structure": "a calculated one from the Alexandria database"}, "ground_state": {"method": "r²SCAN", "program": "dft", "energy_above_hull_meV_per_atom": 39, "magnetic_order": "none"}, "notes_on_the_results": {"notes": ["The plasma frequency is 5.44 eV in the ab plane and 2.74 along c, with a root mean square of 4.71. On their own k-mesh, these sums have 0.40 states per eV and atom at the Fermi level.", "The resistivity times λ is 11.0 × 10⁻¹⁶ Ω m² in the ab plane and 44.4 along c, with a harmonic mean of 14.7."]}, "run_times": {"this_property": ["r²SCAN single point with band energies (10 atoms, 256 k-points, bands at 50 k-points): 35 s on 4 vCPUs (AMD EPYC).", "r²SCAN single point with band energies, 4 runs (10 atoms, 256 k-points): from 16 s (bands at 126 k-points) to 33 s (bands at 320 k-points) on 16 vCPUs (AMD EPYC), summing to 1.8 min.", "BoltzTraP2, band interpolation and Boltzmann transport, 3 runs (10 atoms, 7 bands): from 5 s (50 irreducible k-points) to 6 s (276 irreducible k-points) on 4 vCPUs (AMD EPYC), summing to 16 s.", "Together these used 32 vCPU-minutes."]}}